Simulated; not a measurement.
{"formula": "Y5Ru4Pd", "space_group": "P4/mmm", "property": "Mössbauer parameters", "of": {"nucleus": "99Ru"}, "method": {"name": "r²SCAN", "program": "dft", "known_error": "In our tests its isomer shifts missed 11 measured ones by 0.06 mm/s on average, of a range of 1.9."}, "notes": ["The parameters are for atoms at rest. Velocities are for the γ ray of 89.4 keV. The coupling is eQVzz, for the excited level's tabulated quadrupole moment Q of +231 mb (Stone, IAEA, INDC(NDS)-0833, 2021). A site's number counts its element's sites in the structure's order.", "The isomer shift is against Ru metal, from the density at the nucleus by a straight line that is fitted to the measured shifts of 11 sites. Four of those are complex ions, which we calculated in salts of our own choice. We haven't compared this nucleus's calculated couplings with measured ones."], "structure": {"cell": {"a": 3.417, "c": 17.002}, "sites": [["Y", "1a", 0, 0, 0], ["Y", "2g", 0, 0, 0.198], ["Y", "2g", 0, 0, 0.3943], ["Ru", "2h", 0.5, 0.5, 0.0996], ["Ru", "2h", 0.5, 0.5, 0.3005], ["Pd", "1d", 0.5, 0.5, 0.5]], "relaxed_in": "r²SCAN", "starting_structure": "a calculated one from the Alexandria database"}, "values": {"sites": {"Ru1": {"isomer_shift_mm_per_s": -0.21, "quadrupole_coupling_mm_per_s": -0.04, "Vzz_1e21_V_per_m2": -0.57, "asymmetry": 0, "Vzz_axis": "along c"}, "Ru2": {"isomer_shift_mm_per_s": -0.16, "quadrupole_coupling_mm_per_s": 0.16, "Vzz_1e21_V_per_m2": 2.12, "asymmetry": 0, "Vzz_axis": "along c"}}, "mean_isomer_shift_mm_per_s": -0.19}, "ground_state": {"method": "r²SCAN", "program": "dft", "energy_above_hull_meV_per_atom": 17, "magnetic_order": "none"}, "notes_on_the_results": {"notes": ["At Ru1, a coarser mesh of k-points changes the quadrupole coupling by 0.01 mm/s.", "By Löwdin's projections, Ru1's d orbitals hold 7.57 electrons, and dxy + dx²−y² − (dxz + dyz)/2 − dz² is 0.00, with z along the axis of Vzz; Ru2's d orbitals hold 7.56 electrons, and dxy + dx²−y² − (dxz + dyz)/2 − dz² is −0.02, with z along the axis of Vzz. These counts move charge from anions to cations, so they compare only between sites with like neighbours, and to about 0.03 electron. A positive imbalance makes Vzz more positive, but uneven p orbitals, which aren't counted, often outweigh it."]}, "run_times": {"this_property": ["r²SCAN single point with electric field gradients, 2 runs (10 atoms): 10 s (1,014 k-points) and 19 s (2,028 k-points) on 16 vCPUs (AMD EPYC).", "r²SCAN single point (10 atoms, 400 k-points): 28 s on 4 vCPUs (AMD EPYC).", "Together these used 9.6 vCPU-minutes."]}}